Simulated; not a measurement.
{"formula": "BiPS4", "space_group": "Ibca", "property": "point defect", "of": {"defect": "S vacancy", "site": ["S", "16f", 0.0958, 0.1108, 0.4964]}, "method": {"name": "r²SCAN+rVV10 supercell at one k-point, searched from several starting structures in PBEsol, corrected for its size, and set against HSE06's band edges", "program": "VASP 6.6.1, with our DFT code for the band edges and the permittivity, and pydefect 0.10.1 for the correction", "known_error": "Seven anion vacancies' levels were 0.6 eV from measured ones on average; formation energies were 0.5 eV off for Schottky and Frenkel pairs, nearly all in halides, and a like calculation of neutral oxygen vacancies was 0.8 eV off."}, "notes": ["The remaining notes are on the crystal's structure and ground state.", "Without spin–orbit coupling, the gap in r²SCAN+rVV10 of a compound of Pb, Bi or Po can be far wider than the real one, as it is in PbTe and Bi₂Te₃.", "With spin–orbit coupling a gap in r²SCAN+rVV10 is usually too narrow, so it needn't be nearer the real one than the gap without."], "caution": "Some of these results are doubtful; see the notes after them.", "structure": {"cell": {"a": 11.058, "b": 10.6, "c": 19.535}, "sites": [["Bi", "8e", 0, 0.25, 0.1059], ["Bi", "8e", 0, 0.25, 0.3624], ["P", "8c", 0.0366, 0, 0.25], ["P", "8d", 0.25, 0.2814, 0], ["S", "16f", 0.0707, 0.0046, 0.6646], ["S", "16f", 0.0958, 0.1108, 0.4964], ["S", "16f", 0.1409, 0.1584, 0.2578], ["S", "16f", 0.2404, 0.1738, 0.0864]], "relaxed_in": "r²SCAN+rVV10", "starting_structure": "a measured one from the Crystallography Open Database"}, "values": {"host_band_gap_eV": 2.29, "stable_charges": [2, 0], "further_charges_may_be_stable": true, "transition_levels": [{"charges": "+2/0", "above_valence_band_eV": 1.24, "below_conduction_band_eV": 1.04}], "formation_energy_with_fermi_level_at_valence_band_top_eV": {"+2": -1.57, "+1": -0.13, "0": 0.92}, "formation_energy_with_fermi_level_in_mid_gap_eV": 0.72, "growth_for_these_energies": {"favours_the_defect": "most", "chemical_potentials_from_elements_at_0_K_eV": {"S": -0.35}, "in_equilibrium_with": ["solid Bi₂S₃ from the Materials Project", "solid Bi₄(P₂S₆)₃ (structure by analogy)"]}, "opposite_growth": {"chemical_potentials_from_elements_at_0_K_eV": {"S": 0.0}, "in_equilibrium_with": ["elemental S"], "adds_to_formation_energy_eV": 0.35}, "capture_of_a_carrier": {"charge_before": 1, "captures": "electron", "zero_phonon_line_eV": 1.24, "relaxation_energy_eV": 1.03, "mean_phonon_energy_meV": 31, "huang_rhys_factor": 33.2, "classical_barrier_to_nonradiative_capture_eV": 0.01, "emission_peak_if_radiative_eV": null, "emission_width_at_300_K_eV": null}}, "ground_state": {"method": "r²SCAN+rVV10", "program": "our DFT code", "energy_above_hull_meV_per_atom": 0, "magnetic_order": "none"}, "notes_on_the_results": {"notes": ["Charges from +2 to 0 were calculated, in a supercell of 48 atoms whose images lie 10.6 Å apart. There, at one mean-value k-point, away from Γ, VASP relaxed seven defect structures with PBEsol, and then, with r²SCAN+rVV10, the best at each charge that the defect held. A relaxation stops, often at its first step in the second functional, once it is predicted to gain under 4 meV more in the first or 8 meV in the second, and that gain is counted. One that runs out of steps may have up to 50 meV left. The size correction (after Kumagai and Oba) uses a static permittivity taken as 25 to 96 by axis. In our DFT code's perturbation theory with r²SCAN a polar vibration is too near zero in frequency to fix the permittivity, and that vibration is taken as real and very soft. Of three sites it is on the one that is lowest at a charge of +2, by 0.05 and 0.13 eV in PBEsol. Its other charges were started only there, and on another site its levels may differ. Of the four sites that S has, only three were calculated.", "Aligned by the mean electrostatic potential, HSE06's valence-band top lies 0.38 eV below r²SCAN+rVV10's, and its conduction-band bottom 0.13 eV above r²SCAN+rVV10's, whose gap is 1.78 eV with the supercell's settings. These values leave out spin–orbit coupling, which narrows the ground state's gap by 0.38 eV. Unless it is said below, a deep level stays put while those edges move, so its depth changes by that edge's shift.", "The level (+2/0) takes more than one electron at once (negative U), and there the charge +1 lies 0.19 eV higher.", "At a charge of +2, its nearest P (at first 2.05 Å away) moves about 0.55 Å outwards. At a charge of 0, its nearest P (at first 2.05 Å away) moves about 0.5 Å inwards.", "At a charge of +1 the defect can capture an electron from the conduction-band bottom, which frees 1.24 eV. The atoms then move, by 6.4 amu^½ Å in mass-weighted distance, and give 1.03 eV to phonons, so the emission peaks at 0.21 eV. Of that relaxation, 0.20 eV is the correction for the cell's size, mostly for the ions' polarisation beyond it. The motion and its forces are only those within the cell. By the forces that set off that motion, the phonons' mean energy is 31 meV, and so the Huang–Rhys factor is 33. That makes the band 0.42 eV wide at half its height in the cold, and 0.57 eV at 300 K. The two states' parabolas cross 0.01 eV up, which is the classical barrier to capture without light. Any error in HSE06's gap passes into these energies. This capture is at the level (+1/0), 1.05 eV above the valence-band top and 1.24 eV below the conduction-band bottom. That isn't among the levels above, since the state at a charge of +1 misses being stable by 0.19 eV where it comes nearest. In that state, with one unpaired electron and 74% of the atoms' spin on one P and two S, its nearest P (at first 2.05 Å away) moves by under 0.05 Å on average. Stiff modes rule the phonons' mean energy, so the Huang–Rhys factor is a lower bound. By these energies so much of what the capture frees goes to phonons that it would hardly give light, so its peak and width are only for information. In our tests in GaN, this method's emission peaks were 0.15 to 0.9 eV too low.", "No run was made at a negative charge, since the search stops where PBEsol shows no level of the defect's own for more electrons, so such a state isn't ruled out.", "A separate search, for the crystal's doping limits, found this defect lower, with a formation energy at the valence-band top of 5.25 eV at a charge of −2, though perhaps on another site. So a stable charge or a level may be missing or wrong here.", "With the Fermi level less than 0.78 eV above the valence-band top its energy is below zero, so it would form until it had pushed the Fermi level back.", "The remaining notes are on the crystal's structure and ground state.", "An estimate puts this formula's other structure higher. It rests on a stored DFT result in our DFT code's r²SCAN+D4, shifted by a fit to the scale of our DFT code's r²SCAN+rVV10. Only the shift depends on a structure that a learned potential relaxed.", "The ground state's band edges weren't searched for again with spin–orbit coupling, so its gap with that may be too wide."]}, "run_times": {"this_property": ["Our DFT code, r²SCAN single point (48 atoms, 12 k-points): 49 s on 4 vCPUs (AMD EPYC).", "Our DFT code, r²SCAN single point (48 atoms, 32 k-points): 18 s on 16 vCPUs (AMD EPYC).", "Our DFT code, r²SCAN single point with band energies, 4 runs (48 atoms): from 14 s (12 k-points, bands at 4 k-points) to 41 s (12 k-points, bands at 37 k-points) on 16 vCPUs (AMD EPYC), summing to 89 s.", "Our DFT code, HSE06 single point with band energies (48 atoms, 9 k-points, bands at 2 k-points): 4.8 min on 32 vCPUs (AMD EPYC).", "Our DFT code, r²SCAN DFPT Γ-point phonons, permittivity and Born charges with their ground state (48 atoms, 16 k-points, further k-points of its own for the field's response): 6.0 min on 16 vCPUs (AMD EPYC).", "Our DFT code, r²SCAN DFPT Γ-point phonons with their ground state (48 atoms, 72 k-points): 21 min on 16 vCPUs (AMD EPYC).", "pydefect, finite-size charge corrections, 9 runs: 2 to 3 s each on 4 vCPUs (AMD EPYC), summing to 20 s.", "Its runs, timed or not, include those on the perfect crystal, and any on an element, but not those behind its hull of competing phases."]}}